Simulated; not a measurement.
{"formula": "Nd7NiBr12", "space_group": "R-3", "property": "magnetic ground state among collinear orders", "method": {"name": "r²SCAN+rVV10", "program": "our DFT code", "known_error": "On insulators without a U in our tests, it told rightly whether a magnet has a net moment or is an antiferromagnet in 124 of 135, missed measured ordered moments by 0.4 μB on average, and gave an order to 9 of 22 that really have none. Its competing phases and elements may have used any of our builds. Put on one zero, their energies agreed within 0.13 meV per atom in nine of ten, but about one magnetic run in fifty ended in another state."}, "notes": ["The moments are spins alone, and a site's is that within a sphere whose radius is about 0.4 of its atom's shortest bond.", "A label such as Nd1 counts that element's sites, in the structure's order.", "Nd is calculated as trivalent, with its 4f electrons held in the core, so their moment and levels are left out. Its PAW file is pslibrary's, regenerated with an added f projector that was set by agreement with VASP.", "Nd is really divalent in salts such as its diiodide, but is held trivalent here. So this crystal may really lie above a mixture that holds Nd²⁺."], "caution": "Some of these results are doubtful; see the notes after them.", "structure": {"cell": {"a": 14.962, "c": 10.13}, "sites": [["Nd", "3a", 0, 0, 0], ["Nd", "18f", 0.0451, 0.1655, 0.3444], ["Ni", "3b", 0, 0, 0.5], ["Br", "18f", 0.0226, 0.5888, 0.1634], ["Br", "18f", 0.0511, 0.1867, 0.8444]], "relaxed_in": "r²SCAN+rVV10", "starting_structure": "a calculated one from the Alexandria database"}, "values": {"magnetic_order_without_4f_moments": "antiferromagnetic", "kind_of_order_is_decided_in_this_method": false, "net_moment_without_4f_moments_μB_per_formula_unit": 0.0, "site_moments_without_4f_moments_μB": {"Nd1": [0.2, -0.2]}, "list_of_orders": [{"order": "the ground state's order (spins opposed in all of the Nd1–Nd1 pairs at 9.28 Å)", "energy_meV_per_magnetic_atom": -23}, {"order": "spins opposed in 1/3 of the Nd1–Nd1 pairs at 9.28 Å", "energy_meV_per_magnetic_atom": -19.6}, {"order": "spins opposed in 2/3 of the Nd1–Nd1 pairs at 9.28 Å", "energy_meV_per_magnetic_atom": -0.4}, {"order": "parallel spins", "energy_meV_per_magnetic_atom": 0}]}, "ground_state": {"method": "r²SCAN+rVV10", "program": "our DFT code", "energy_above_hull_meV_per_atom": 8}, "notes_on_the_results": {"notes": ["Its opposed spins lie so far apart that its lead over parallel ones probably comes from another filling of the orbitals, and not from their coupling, so the kind of order isn't decided.", "By their coarse meshes of k-points, the list's energies can be several meV off.", "Its only moments lie outside the 4f shells of Nd. The real crystal's order would be set by the 4f moments, which are left out.", "Spins are opposed in all of the Nd1–Nd1 pairs at 9.28 Å and in all at 10.13 Å. The spins form alternating (001) layers, 3.4 Å apart.", "This is the lowest state found from 11 collinear starts. The list's distances and energies, per magnetic atom, are from rougher runs with fewer k-points, on the structure relaxed from parallel spins. With the full k-points, and relaxed only where that promised a gain, this state lies 22 meV per magnetic atom below parallel spins. Relaxing this order promised next to no gain, so its structure is the one to which the parallel start relaxed. The list leaves out the state without moments, which lies at +33. The atoms that count as magnetic here are 1/7 of the Nd.", "In r²SCAN+rVV10, a gap as narrow as this crystal's is often half the real one, or less."]}}